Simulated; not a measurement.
{"formula": "La5RhAg4", "space_group": "P4/mmm", "property": "Bader charges", "method": {"name": "r²SCAN, with Bader's analysis of the density", "program": "our DFT code", "known_error": "In our tests on over 100 crystals, our DFT code's and VASP's mean charges of an element differed by 0.01 e in the median, and by about 0.3 e at most, in perchlorates, where our DFT code's match a calculation with all the electrons."}, "notes": ["Sites are numbered by element in the order of the structure's list, and are given only where an element's atoms differ by 0.05 e or more.", "A Bader charge is not an oxidation state: in a salt it's usually smaller, and in an alloy it also counts how the atoms share the space.", "Our own script averages the atoms' charges, and gives any maximum of the density on a bond between two like atoms of a non-metal or metalloid to those atoms.", "Electrons between the atoms, as in an electride, count as an atom's unless the density has a maximum there."], "structure": {"cell": {"a": 3.725, "c": 19.232}, "sites": [["La", "1a", 0, 0, 0], ["La", "2g", 0, 0, 0.2049], ["La", "2g", 0, 0, 0.4132], ["Rh", "1d", 0.5, 0.5, 0.5], ["Ag", "2h", 0.5, 0.5, 0.1028], ["Ag", "2h", 0.5, 0.5, 0.3061]], "relaxed_in": "r²SCAN", "starting_structure": "a calculated one from the Alexandria database"}, "values": {"mean_charges_e": {"La": 1.31, "Rh": -1.56, "Ag": -1.25}, "charges_of_unlike_sites_e": {"Ag1": -1.3, "Ag2": -1.19}, "mean_basin_volumes_Å3": {"La": 24.1, "Rh": 27.2, "Ag": 29.8}}, "ground_state": {"method": "r²SCAN", "program": "our DFT code", "energy_above_hull_meV_per_atom": 41, "magnetic_order": "none"}, "run_times": {"this_property": ["Our DFT code, r²SCAN single point with Bader charges (10 atoms, 507 k-points): 58 s on 4 vCPUs (AMD EPYC)."]}}